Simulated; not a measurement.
{"film": "W", "face": "W(110)", "precursor": "W((CH3)3CN)2(N(CH3)2)2", "co_reactants": ["NH3"], "about": "A calculated cycle of thermal atomic layer deposition (ALD), in growth on one face of the film itself, so it says nothing of nucleation on another material. Its values are calculated, and use a measurement only where they say so. The precursor and the process may never have been tried, and volatility wasn't calculated. * marks an adsorbed species, (g) a gas and (s) a solid. Formulas show which atoms are joined, and no multiple bonds.", "caveat": "In rev-vdW-DF2's tests of this slab with Cl, CO and an adatom, a finer k-mesh than the energies' moved an energy of adsorption by up to 0.04 eV (2.1%), a wider cell (where the site was the same) by 0.010 eV (0.5%), and more held layers by 0.02 eV (0.8%), where the percentages are of those energies' mean size.", "series": ["Thermal ALD on W(110) with NH3, in which the metal's precursor changes", "Thermal ALD on W(110) from W((CH3)3CN)2(N(CH3)2)2, in which the co-reactant changes", "Thermal ALD from W((CH3)3CN)2(N(CH3)2)2 and NH3, in which the film or its face changes"], "conditions": "W((CH3)3CN)2(N(CH3)2)2 at 10 Pa for 2 s, then NH3 at 100 Pa for 10 s, each followed by 5 s in vacuum.", "method": {"slab": "The slab was cut from the crystal at rev-vdW-DF2's lattice (a = 3.172 Å), and is 6.7 Å thick, with its lowest 50% of atoms held.", "dft": "Plane-wave PAW DFT in our DFT code. Each adsorbed fragment and each step was calculated alone on a slab about 11 to 14 Å wide. Learned potentials proposed poses and paths, and rev-vdW-DF2 gave the structures and the adsorbates' harmonic vibrations. r²SCAN+rVV10, optB88-vdW and RPBE are single points on those. optB88-vdW is close kin to rev-vdW-DF2, so their agreement shows little. RPBE has no dispersion, and can leave a molecule unbound on those structures, which acts as a false barrier to its landing, so its kinetics means little for bulky precursors.", "network": "The steps were listed by rule: the loss of each ligand, the scissions of small fragments, chosen transfers of H and of ligands, and the ways to volatile products. A step outside that list may be faster. A metal complex or silane that any of our cycles doses is taken only in the pose in which it lands, even where a step makes it on the face. Some have a form that is lower by 0.2 to about 2 eV, so such a step can be far too slow. A larger ligand breaks down only by the one or two routes that a rough search with the learned potential PET-MAD found easiest, and takes H in one order. That choice matters: for one Ru precursor, adding other cycles' carbon fragments cut the growth 7 to 600 times, and the precursor's own deposition thousands of times.", "rates": "Harmonic transition-state theory, on the adsorbates' own modes less a saddle's lowest, with those under 50 cm⁻¹ raised to that, and ideal gases with their full entropy. There's no tunnelling, and equivalent paths count once. Diffusion and a molecule's landing in its adsorbed state are assumed to have no barrier. An atom joins or leaves a solid, with no barrier, as a bare adatom. On a flat face a lone one usually lies well above the solid, so the last ligand may leave more easily at a real step or island. A metal atom can also do so with one of the face's O, as at a kink, and in a further run with one halogen. Either can give etching, which may or may not be real. Where DFT's layers of a compound film's own elements, or of Al or Zn, gather into islands, atoms also pass straight between those and the solids, which can speed etching as well as growth, though a step's values are a lone adatom's. Other atoms first have to leave theirs.", "simulation": "Our own mean-field rate equations, with 15 sites a nm² and nothing fitted to measurements, ran from the clean face for up to 100 cycles. Residues can go on building up for thousands, so even a growth that isn't marked as still changing may later fall, or stop. By-products never return, one with a metal, Si or B but no C or H leaves no faster than its vapour pressure in that functional allows (where it isn't also a reactant, and the calculated solids and 100 Pa of O2 can make it up; RPBE's is often many powers of ten above the others', and can give false etching), and the face keeps its structure. In a cycle, residues stay on top and block the face, and a solid that their chemical potentials favour is only noted. The precursor was also run by itself, on the steps that all its cycles on this face share, and once more with its metal's carbides, nitrides, oxides and phosphides free to grow and one atomic layer of the film within reach. Any carbon of its own can also become graphite, with no barrier, in a third such run, and in no other. In those three its own O, and its N except on a nitride, are crowded as its other fragments are. No other solid has a surface of its own, so the model can miss the growth of an oxide that ends a real window. The cycles ended sooner only where they repeated exactly, or were very slow to integrate. Any others are marked as still changing if their deposit varied by over 5% plus 0.005 atoms a nm² in the last 30, unless they swing. A swing's mean can depend on the time steps. Bare foreign adatoms that are under 1e-20 a site name no solid, unless the face also holds islands of them, or bare carbon chains.", "crowding": "A fragment's binding weakens as in DFT's layers of it, or of one with the same two or more atoms other than H, and steeply beyond the densest, which a small cell can make too sharp for a large ligand. Any other, and NH3, is raised by the layer's spreading pressure times its van der Waals footprint, and if it's volatile by at most its binding. Any attraction in DFT's layers is left out, unless single atoms gather into islands. A gas with a calculated vapour pressure counts as volatile above 1e-4 Pa, a sharp switch that can itself start or stop the growth. Only this cycle's own layers lend their curves, so another cycle on this face may crowd the same fragment differently. A molecule that may lie on top of the layer takes almost no room, so one that evaporates slowly can pile up past a layer. A metal complex's saddle is raised as its reactants are, and any other by the mean of its two sides. There are no hydrogen bonds between unlike species, so NH3 and H2O are hindered too much. In 5678 of our rev-vdW-DF2 calculations of a fragment or a saddle in a layer of another, made after this rule was chosen, the mean rise was 0.52 eV, and 0.80 eV by this rule, whose mean error was 0.50 eV (77% of the rises' mean size). 40% of those layers were of O, CO, Cl or F, and 75% on pure metals. A full layer can jam, since a step's products need their whole size in it, which can give a false lack of growth. Growth can be very sensitive to those sizes: making one residue 7% smaller cut one cycle's a hundredfold, and giving fragments that differ only in H their own sizes, in place of one, moved some onsets by over 200 K, in several functionals alike. The model also assumes that H crowds only H, that bare metal atoms crowd only each other, that a co-reactant's own O, N, halogen, Si, B, Al or Zn species crowd only each other (but for O beside a halide or oxide precursor), and that all the rest crowd each other. In DFT's layers those groups do crowd each other. The assumption stands in for a real layer's defects and for reactions on top of it, so the groups' amounts can add up to more than a real face holds. One further run has a single group. Where a layer was calculated in two cells, and its lone fragment binds more strongly in the wider one than in the narrower, that gain is left out, as is any smaller repulsion."}, "checks_against_measurements": ["This model missed our pass mark against published processes (70% of each outcome right, and temperatures within 50 K, better than guessing their median and 75% in order). So did an earlier version, whose cases guided its changes. It ran at its own doses, on flat faces, and is fitted to no case, but wasn't built blind to any. Growth counted, self-limited or not, at any temperature that the paper tried, unless one foreign solid stayed favoured. The figures are rev-vdW-DF2's. Its new cases are too few for a pass. Of 6 processes that grew the metal, it grew it in 3, but all of those are just old cases with one more dose. In 6 that grew an oxide or a nitride, it grew no metal, but nothing else either. For 7 precursors, its temperatures of decomposition were a mean 219 K from the published ones (42% of the absolute temperature; +162 K with its sign), or 120 K (23%; +40 K) if their carbon can become graphite, against 85 K for guessing their median. Many of the published ones are only upper bounds, and one is disputed. On the old cases, which are no test of the changes, it grew the metal in 19 of the 24 that did (RPBE in 4, and rev-vdW-DF2 in 2 if every adsorbate crowds every other), and wrongly in 3 of the 11 that didn't. It was off by 78 K (16%; +58 K) in 18 lowest reported temperatures of growth, against 47 K for guessing, and by 267 K (50%; +255 K) in 8 of decomposition, or 126 K (24%; +37 K) with graphite, against 86 K. Temperatures outside 50 to 650 °C count as those ends, and without graphite 9 of the 15 precursors didn't decompose below 650 °C. Most of the processes that grew the metal burn the ligands of Ru, Rh or Ir, and none confirms the model's growth from a chloride, or of a silicide or an aluminide.", "The model also missed our pass mark on published processes for Co, Cu, Ni, Pt, W and four nitrides, with no silicide or aluminide among them. They were listed beforehand, but the model was then changed after runs on closely related cycles, and a few weren't calculated. In rev-vdW-DF2 it grew the metal in 13 of 15 that did (7 if every adsorbate crowds every other, and 4 in RPBE), though two of those were only a Cu precursor's own decomposition. The count stayed at 13 until more of nitrogen's steps were added, which made it 14, but that came after these results had been seen, so the gain is no test. It grew the metal in just 2 of 12 more that had been set aside as poorer tests. It grew a conducting nitride in 2 of 10 that did, and only from 450 °C. Of 28 that gave an oxide, another nitride or nothing, it wrongly grew the conductor in 11 (4 with that crowding), and nothing in 14. With O₂ or O₃ as the only co-reactant, all 12 processes of Co, Cu, Ni and W really gave oxides, but it gave the metal in 7. It was off by a mean 122 K (23% of the absolute temperature; +89 K with its sign) in 11 lowest reported temperatures of growth, most of all on the nitrides, against 79 K for guessing their median. In 11 temperatures of decomposition, many only bounds and none on Cu or Ni, it was off by 264 K (51%; +264 K), or 135 K (26%; +84 K) with graphite, against 66 K. Those figures count as 650 °C the 2 that didn't grow below that, and the 7 that didn't decompose (1 with graphite).", "Against the tabulated enthalpies of 26 whole reactions of 12 precursors (halides, carbonyls and RuO₄), for each molecule of precursor, the mean absolute error was 1.57 eV (47% of the mean size) in rev-vdW-DF2, 1.59 (47%) in r²SCAN+rVV10, 1.94 (57%) in optB88-vdW and 1.76 (52%) in RPBE. Every one was too far uphill in every method, so the methods' spread doesn't show this error. VASP repeated three of them in all but RPBE, and was a further 0.05 to 0.36 eV uphill (2% to 13% of the error). In rev-vdW-DF2, 93 differences between them of over 0.3 eV (5.1 on average) were 15% off, and 95% had the right sign. So rev-vdW-DF2 missed our pass mark (0.5 eV and 15%). For 3 that burn two precursors' ligands, the mean absolute error was 5.53 eV (8.9% of the mean size) in rev-vdW-DF2, 4.46 (7.1%) in r²SCAN+rVV10, 5.67 (9.1%) in optB88-vdW and 4.88 (7.8%) in RPBE. So rev-vdW-DF2 missed our pass mark (the same).", "Against 15 barriers of small molecules on Ru, Rh, Ir and NiAl, derived from measurements (three are those of functionals that match molecular beams, one of them RPBE), the mean absolute error was 0.41 eV (46% of the mean size) in rev-vdW-DF2, 0.50 (55%) in r²SCAN+rVV10, 0.35 (39%) in optB88-vdW and 0.16 (18%) in RPBE. On average rev-vdW-DF2 put the 7 from the gas 0.56 eV (77%) too low, the 5 splittings on the surface 0.29 eV (31%) too low and the 3 recombinations 0.28 eV (22%) too high. In rev-vdW-DF2, 29 differences between them of over 0.2 eV (0.87 on average) were 58% off, and 86% had the right sign. So rev-vdW-DF2 missed our pass mark (0.2 eV and 25%, with differences under 50% off and 85% right in sign). RPBE met it. Trends between faces are barely tested. No measured case had a halogen, a precursor or a large ligand, or was on Mo or a silicide.", "Against 9 binding energies of H, O and small molecules on Ru, Rh and Ir, derived from measurements, the mean absolute error was 0.33 eV (29% of the mean size) in rev-vdW-DF2, 0.49 (43%) in r²SCAN+rVV10, 0.33 (29%) in optB88-vdW and 0.29 (25%) in RPBE. In rev-vdW-DF2, all of them were too strong. RPBE's error is mostly that of NH₃ and two alkanes, which it binds too weakly or not at all. In rev-vdW-DF2, 7 differences between them of over 0.2 eV (0.61 on average) were 25% off, and 100% had the right sign. So rev-vdW-DF2 missed our pass mark (0.2 eV and 25%, with differences under 50% off and 85% right in sign). Trends between faces are barely tested. No measured case had a halogen, a precursor or a large ligand, or was on Mo or a compound."], "this_network": {"fragments": 80, "steps": {"with a saddle": 124, "with no saddle on their lowest proposed path": 3, "with an estimated top": 2}, "layers": 13}, "how_steps_are_given": "Each functional's list is the reaction energy and the barrier (electronic, in eV), and log10 of the rate constant per second at 200, 300 and 400 °C. All are for the bare face, and count from reactants that lie apart, so crowding changes them. A rate is the constant times each reactant's coverage, and a landing's is for one site at its dose's pressure. The bonds and the prefactor are rev-vdW-DF2's, and the prefactor goes with the electronic barrier at 300 °C. The lists of fastest steps rank only scissions, chosen transfers and desorption, and not additions or most other reverse steps, which may be faster.", "cycle": {"simulation": "rev-vdW-DF2's at 400 °C", "outcome": "no growth of W, with solid WC favoured", "route": "A closed route for one unit of film, which doesn't run at any useful rate. It's pieced together from the commonest steps in any of that simulation's cycles, with a preference for taking up a co-reactant and for ordinary by-products.", "net": {"reaction": "W((CH3)3CN)2(N(CH3)2)2(g) + 2 NH3(g) → W(s) + 3 HN(CH3)2(g) + 3 CH3NCH2(g)", "electronic energy, and free energy at 200, 300 and 400 °C with each gas at 1 bar, in eV": {"rev-vdW-DF2": [4.89, 2.22, 1.72, 1.23], "r²SCAN+rVV10": [5.21, 2.54, 2.04, 1.54], "optB88-vdW": [5.1, 2.43, 1.93, 1.44], "RPBE": [3.92, 1.26, 0.76, 0.26]}, "agreement": "The functionals agree on the sign at 300 °C, where they differ by up to 1.28 eV, or 79% of its mean size.", "by_other_methods": {"about": "Enthalpy at 298 K, partly from measurement. The gases and the solid's free atoms are in each method, in Gaussians, with rev-vdW-DF2's vibrations. The atoms condense by their elements' measured enthalpies of sublimation (CRC Handbook, 2000), and a compound forms from its elements in rev-vdW-DF2. It has no spin–orbit coupling, whose lowering of a heavy atom would put deposition further downhill. No rate or simulation uses it. Against the tabulated enthalpies of 12 reductions of gaseous halides and oxides by H₂, the mean absolute error was 0.46 eV (20% of the mean size) in ωB97M-V, 0.55 (23%) in ωB97M(2) and 0.35 (15%) in CCSD(T). So ωB97M-V missed our pass mark (0.5 eV and 15%). On the 26 reactions by which the slabs' methods were checked, the mean absolute error was 0.72 eV (21% of the mean size) in ωB97M-V, 0.85 (25%) in ωB97M(2) and 0.32 (9.4%) in CCSD(T). On the 3 that burn ligands, the mean absolute error was 1.68 eV (2.7% of the mean size) in ωB97M-V, 1.68 (2.7%) in ωB97M(2) and 0.32 (2.1%) in CCSD(T) (on the 1 that gave a value). No scored case had Rh or Ir.", "enthalpy_at_25_°C_eV": {"ωB97M-V": 4.16, "ωB97M(2)": 5.28}}}, "doses": [{"dose": "W((CH3)3CN)2(N(CH3)2)2", "sum": "W((CH3)3CN)2(N(CH3)2)2(g) + 6 H* + 2 N* → W(s) + 3 HN(CH3)2(g) + 3 CH3NCH2(g)", "steps": [{"step": "W((CH3)3CN)2(N(CH3)2)2(g) → W((CH3)3CN)2(N(CH3)2)2*", "rev-vdW-DF2": [-4.58, 0.0, 3.6, 3.6, 3.5], "r²SCAN+rVV10": [-5.2, 0.0, 3.6, 3.6, 3.5], "optB88-vdW": [-4.61, 0.0, 3.6, 3.6, 3.5], "RPBE": [-0.61, 0.0, -0.2, -1.4, -2.1]}, {"step": "W((CH3)3CN)2(N(CH3)2)2* → W((CH3)3CN)2(N(CH3)2)* + N(CH3)2*", "rev-vdW-DF2": [-0.97, 0.19, 12.0, 12.3, 12.5], "r²SCAN+rVV10": [-1.11, 0.18, 12.1, 12.4, 12.6], "optB88-vdW": [-0.86, 0.2, 11.9, 12.2, 12.5], "RPBE": [-1.41, 0.0, 13.0, 13.1, 13.1], "bonds_at_the_saddle": "W–N 3.57 Å", "log10_prefactor": 14.0}, {"step": "W((CH3)3CN)2(N(CH3)2)* → W((CH3)3CN)(N(CH3)2)* + (CH3)3CN*", "rev-vdW-DF2": [-1.21, 2.3, 4.1, 5.3], "r²SCAN+rVV10": [-1.32, 2.3, 4.1, 5.4], "optB88-vdW": [-1.2, 1.1, 1.4, 3.3, 4.7], "RPBE": [-1.25, 1.58, -3.8, -0.9, 1.1], "bonds_at_the_saddle": "W–N 2.63 Å", "log10_prefactor": 13.0}, {"step": "W((CH3)3CN)(N(CH3)2)* → W(N(CH3)2)* + (CH3)3CN*", "rev-vdW-DF2": [0.12, 0.59, 6.5, 7.6, 8.3], "r²SCAN+rVV10": [0.09, 0.55, 7.0, 8.0, 8.7], "optB88-vdW": [0.19, 0.66, 5.8, 7.0, 7.8], "RPBE": [0.27, 0.79, 4.4, 5.8, 6.8], "bonds_at_the_saddle": "W–C 2.60 Å", "log10_prefactor": 12.8}, {"step": "(CH3)3CN* → CH3C(CH2)(CH3)N* + H*", "times": "2", "rev-vdW-DF2": [-0.32, 0.85, 5.2, 6.5, 7.4], "r²SCAN+rVV10": [-0.48, 0.87, 5.0, 6.4, 7.3], "optB88-vdW": [-0.18, 0.95, 4.1, 5.6, 6.7], "RPBE": [-0.12, 0.98, 3.8, 5.3, 6.4], "bonds_at_the_saddle": "C–H 1.56 Å", "log10_prefactor": 14.0}, {"step": "CH3C(CH2)(CH3)N* → CH3C(CH3)N* + CH2*", "times": "2", "rev-vdW-DF2": [-0.38, 0.55, 8.2, 9.2, 9.8], "r²SCAN+rVV10": [-0.45, 0.53, 8.4, 9.3, 9.9], "optB88-vdW": [-0.34, 0.59, 7.8, 8.8, 9.5], "RPBE": [-0.37, 0.59, 7.7, 8.7, 9.5], "bonds_at_the_saddle": "C–C 2.09 Å", "log10_prefactor": 14.0}, {"step": "CH3C(CH3)N* → CH3C(CH2)N* + H*", "times": "2", "rev-vdW-DF2": [-0.7, 0.57, 8.0, 8.9, 9.5], "r²SCAN+rVV10": [-0.9, 0.59, 7.8, 8.7, 9.3], "optB88-vdW": [-0.58, 0.65, 7.2, 8.2, 8.9], "RPBE": [-0.59, 0.64, 7.3, 8.3, 9.0], "bonds_at_the_saddle": "C–H 1.54 Å", "log10_prefactor": 13.9}, {"step": "CH3C(CH2)N* → CH3C(CH)N* + H*", "times": "2", "rev-vdW-DF2": [-0.54, 0.35, 10.4, 10.9, 11.2], "r²SCAN+rVV10": [-0.64, 0.35, 10.4, 10.9, 11.3], "optB88-vdW": [-0.54, 0.39, 10.0, 10.6, 11.0], "RPBE": [-0.55, 0.37, 10.2, 10.7, 11.1], "bonds_at_the_saddle": "C–H 1.53 Å", "log10_prefactor": 14.0}, {"step": "CH3C(CH)N* → CH3CN* + CH*", "times": "2", "rev-vdW-DF2": [-0.93, 0.64, 7.1, 8.2, 8.9], "r²SCAN+rVV10": [-1.23, 0.55, 8.1, 9.0, 9.6], "optB88-vdW": [-0.84, 0.73, 6.1, 7.3, 8.2], "RPBE": [-0.96, 0.71, 6.3, 7.6, 8.4], "bonds_at_the_saddle": "C–C 1.91 Å", "log10_prefactor": 13.8}, {"step": "CH3CN* → CH2CN* + H*", "times": "2", "rev-vdW-DF2": [0.31, 0.92, 4.6, 6.1, 7.1], "r²SCAN+rVV10": [0.25, 0.96, 4.1, 5.7, 6.8], "optB88-vdW": [0.38, 1.0, 3.7, 5.4, 6.5], "RPBE": [0.41, 1.05, 3.2, 4.9, 6.1], "bonds_at_the_saddle": "C–H 1.59 Å", "log10_prefactor": 14.1}, {"step": "CH2CN* → CHCN* + H*", "times": "2", "rev-vdW-DF2": [-0.27, 0.78, 6.0, 7.2, 8.1], "r²SCAN+rVV10": [-0.45, 0.71, 6.8, 7.9, 8.6], "optB88-vdW": [-0.16, 0.89, 4.8, 6.2, 7.2], "RPBE": [-0.13, 0.92, 4.5, 6.0, 7.0], "bonds_at_the_saddle": "C–H 1.43 Å", "log10_prefactor": 14.1}, {"step": "CHCN* → CN* + CH*", "times": "2", "rev-vdW-DF2": [-1.27, 0.35, 9.8, 10.4, 10.8], "r²SCAN+rVV10": [-1.48, 0.36, 9.7, 10.3, 10.8], "optB88-vdW": [-1.31, 0.33, 10.0, 10.6, 11.0], "RPBE": [-1.34, 0.35, 9.8, 10.4, 10.8], "bonds_at_the_saddle": "C–C 1.94 Å", "log10_prefactor": 13.5}, {"step": "CH2* → CH* + H*", "times": "2", "rev-vdW-DF2": [-0.88, 0.18, 11.9, 12.1, 12.2], "r²SCAN+rVV10": [-1.08, 0.09, 12.8, 12.9, 12.9], "optB88-vdW": [-0.86, 0.22, 11.4, 11.7, 11.9], "RPBE": [-0.92, 0.15, 12.2, 12.3, 12.5], "bonds_at_the_saddle": "C–H 1.46 Å", "log10_prefactor": 13.7}, {"step": "CH* → C* + H*", "times": "2", "rev-vdW-DF2": [0.11, 1.28, 0.6, 2.8, 4.4], "r²SCAN+rVV10": [0.01, 1.27, 0.7, 2.9, 4.4], "optB88-vdW": [0.17, 1.33, 0.1, 2.3, 4.0], "RPBE": [0.25, 1.32, 0.2, 2.5, 4.1], "bonds_at_the_saddle": "C–H 1.58 Å", "log10_prefactor": 14.1}, {"step": "C* + N* → CN*", "times": "2", "rev-vdW-DF2": [0.63, 2.13, -9.4, -5.5, -2.7], "r²SCAN+rVV10": [0.75, 2.32, -11.5, -7.2, -4.2], "optB88-vdW": [0.63, 2.11, -9.2, -5.3, -2.6], "RPBE": [0.54, 2.02, -8.2, -4.5, -1.9], "bonds_at_the_saddle": "C–N 1.85 Å", "log10_prefactor": 13.3}, {"step": "CN* + H* → HCN*", "times": "4", "rev-vdW-DF2": [0.06, 1.25, 0.4, 2.7, 4.3], "r²SCAN+rVV10": [0.16, 1.4, -1.2, 1.3, 3.2], "optB88-vdW": [0.03, 1.25, 0.4, 2.7, 4.3], "RPBE": [0.04, 1.28, 0.0, 2.4, 4.1], "bonds_at_the_saddle": "C–H 1.61 Å", "log10_prefactor": 13.6}, {"step": "HCN* + H* → CH2N*", "times": "4", "rev-vdW-DF2": [0.84, 1.22, 0.2, 2.5, 4.1], "r²SCAN+rVV10": [1.12, 1.39, -1.6, 1.0, 2.8], "optB88-vdW": [0.72, 1.21, 0.4, 2.6, 4.2], "RPBE": [0.79, 1.24, 0.0, 2.3, 3.9], "bonds_at_the_saddle": "C–H 1.45 Å", "log10_prefactor": 13.2}, {"step": "CH2N* + H* → CH3N*", "times": "4", "rev-vdW-DF2": [0.19, 0.71, 5.4, 6.8, 7.7], "r²SCAN+rVV10": [0.3, 0.79, 4.6, 6.1, 7.1], "optB88-vdW": [0.13, 0.73, 5.2, 6.6, 7.6], "RPBE": [0.11, 0.73, 5.2, 6.6, 7.6], "bonds_at_the_saddle": "C–H 1.56 Å", "log10_prefactor": 13.0}, {"step": "CH3N* + CH* → CH3NCH*", "times": "4", "rev-vdW-DF2": [1.26, 1.85, -7.1, -3.7, -1.3], "r²SCAN+rVV10": [1.36, 2.04, -9.2, -5.4, -2.7], "optB88-vdW": [1.29, 1.82, -6.9, -3.5, -1.1], "RPBE": [1.3, 1.87, -7.4, -3.9, -1.4], "bonds_at_the_saddle": "C–N 2.00 Å", "log10_prefactor": 12.6}, {"step": "CH3NCH* + H* → CH3NCH2*", "times": "4", "rev-vdW-DF2": [0.7, 0.97, 2.6, 4.4, 5.7], "r²SCAN+rVV10": [0.89, 1.18, 0.4, 2.6, 4.2], "optB88-vdW": [0.64, 0.94, 2.9, 4.7, 5.9], "RPBE": [0.67, 0.97, 2.6, 4.5, 5.7], "bonds_at_the_saddle": "C–H 1.63 Å", "log10_prefactor": 13.0}, {"step": "CH3NCH2* → CH3NCH2(g)", "times": "3", "rev-vdW-DF2": [2.82, 2.82, -11.9, -6.8, -3.1], "r²SCAN+rVV10": [3.19, 3.19, -15.8, -9.9, -5.9], "optB88-vdW": [2.71, 2.71, -10.7, -5.8, -2.3], "RPBE": [1.78, 1.78, -0.8, 2.4, 4.7], "log10_prefactor": 18.1}, {"step": "W(N(CH3)2)* + CH3NCH2* → W(CH3NCH2)(N(CH3)2)*", "rev-vdW-DF2": [-0.65, 0.5, 7.1, 8.1, 8.7], "r²SCAN+rVV10": [-0.69, 0.6, 6.1, 7.2, 8.0], "optB88-vdW": [-0.66, 0.47, 7.5, 8.3, 9.0], "RPBE": [-0.59, 0.55, 6.6, 7.6, 8.3], "bonds_at_the_saddle": "W–N 3.02 Å", "log10_prefactor": 12.5}, {"step": "W(CH3NCH2)(N(CH3)2)* + H* → W(N(CH3)2)2*", "rev-vdW-DF2": [0.71, 1.65, -4.4, -1.3, 1.0], "r²SCAN+rVV10": [0.92, 1.88, -6.9, -3.3, -0.8], "optB88-vdW": [0.56, 1.59, -3.7, -0.7, 1.5], "RPBE": [0.54, 1.63, -4.1, -1.0, 1.2], "bonds_at_the_saddle": "C–H 1.53 Å", "log10_prefactor": 13.3}, {"step": "W(N(CH3)2)2* → W(N(CH3)2)* + N(CH3)2*", "rev-vdW-DF2": [0.87, 1.28, 0.0, 2.3, 3.9], "r²SCAN+rVV10": [0.93, 1.35, -0.8, 1.7, 3.4], "optB88-vdW": [0.9, 1.29, -0.2, 2.2, 3.8], "RPBE": [0.9, 1.35, -0.8, 1.7, 3.4], "bonds_at_the_saddle": "W–N 2.97 Å", "log10_prefactor": 13.6}, {"step": "W(N(CH3)2)* + H* → W* + HN(CH3)2*", "note": "Its top is the highest of several saddles.", "rev-vdW-DF2": [0.62, 1.22, -0.9, 1.7, 3.5], "r²SCAN+rVV10": [0.69, 1.3, -1.7, 1.0, 2.9], "optB88-vdW": [0.58, 1.19, -0.5, 2.0, 3.7], "RPBE": [0.43, 0.99, 1.6, 3.7, 5.2], "bonds_at_the_saddle": "W–N 2.80 Å, N–H 1.04 Å", "log10_prefactor": 12.4}, {"step": "N(CH3)2* + H* → HN(CH3)2*", "times": "2", "rev-vdW-DF2": [0.73, 1.54, -2.3, 0.5, 2.5], "r²SCAN+rVV10": [0.87, 1.72, -4.2, -1.0, 1.2], "optB88-vdW": [0.68, 1.54, -2.4, 0.5, 2.5], "RPBE": [0.49, 1.38, -0.6, 1.9, 3.7], "bonds_at_the_saddle": "N–H 1.45 Å", "log10_prefactor": 14.1}, {"step": "HN(CH3)2* → HN(CH3)2(g)", "times": "3", "rev-vdW-DF2": [1.4, 1.4, 3.0, 5.4, 7.0], "r²SCAN+rVV10": [1.57, 1.57, 1.2, 3.9, 5.8], "optB88-vdW": [1.43, 1.43, 2.7, 5.1, 6.8], "RPBE": [0.56, 0.56, 11.9, 12.7, 13.1], "log10_prefactor": 17.7}, {"step": "W* → W(s)", "reaction_energy_eV": {"rev-vdW-DF2": -1.3, "r²SCAN+rVV10": -1.36, "optB88-vdW": -1.22, "RPBE": -1.2}}]}, {"dose": "NH3", "sum": "2 NH3(g) → 6 H* + 2 N*", "steps": [{"step": "NH3(g) → NH3*", "times": "2", "rev-vdW-DF2": [-1.21, 0.0, 5.3, 5.2, 5.2], "r²SCAN+rVV10": [-1.33, 0.0, 5.3, 5.2, 5.2], "optB88-vdW": [-1.2, 0.0, 5.3, 5.2, 5.2], "RPBE": [-0.76, 0.0, 5.3, 5.2, 5.2]}, {"step": "NH3* + N* → NH2* + NH*", "times": "2", "rev-vdW-DF2": [-0.66, 0.54, 7.7, 8.4, 8.9], "r²SCAN+rVV10": [-0.66, 0.58, 7.2, 8.0, 8.6], "optB88-vdW": [-0.64, 0.56, 7.4, 8.2, 8.7], "RPBE": [-0.48, 0.65, 6.5, 7.4, 8.1], "bonds_at_the_saddle": "N–H 1.23 Å, N–H 1.42 Å", "log10_prefactor": 13.1}, {"step": "NH2* → NH* + H*", "times": "2", "rev-vdW-DF2": [-0.98, 0.58, 9.0, 9.8, 10.3], "r²SCAN+rVV10": [-1.17, 0.51, 9.7, 10.3, 10.8], "optB88-vdW": [-0.92, 0.66, 8.1, 9.0, 9.7], "RPBE": [-0.89, 0.66, 8.2, 9.1, 9.7], "bonds_at_the_saddle": "N–H 1.23 Å", "log10_prefactor": 14.8}, {"step": "NH* → H* + N*", "times": "4", "rev-vdW-DF2": [-0.22, 1.24, 1.7, 3.7, 5.2], "r²SCAN+rVV10": [-0.34, 1.28, 1.3, 3.4, 4.9], "optB88-vdW": [-0.2, 1.29, 1.2, 3.3, 4.8], "RPBE": [-0.24, 1.24, 1.7, 3.7, 5.2], "bonds_at_the_saddle": "N–H 1.36 Å", "log10_prefactor": 14.7}]}]}, "competing_reactions": {"fastest_steps_of_each_reactant_and_ligand": {"W((CH3)3CN)2(N(CH3)2)2*": [{"step": "W((CH3)3CN)2(N(CH3)2)2* → W((CH3)3CN)2(N(CH3)2)* + N(CH3)2*", "values": "as above"}, {"step": "W((CH3)3CN)2(N(CH3)2)2* → W(CH3C(CH2)(CH3)N)((CH3)3CN)(N(CH3)2)2* + H*", "rev-vdW-DF2": [-0.68, 0.55, 8.5, 9.3, 9.8], "r²SCAN+rVV10": [-0.81, 0.58, 8.1, 9.0, 9.6], "optB88-vdW": [-0.56, 0.64, 7.5, 8.5, 9.2], "RPBE": [-0.55, 0.68, 7.1, 8.2, 8.9], "bonds_at_the_saddle": "C–H 1.51 Å", "log10_prefactor": 14.1}, {"step": "W((CH3)3CN)2(N(CH3)2)2* → W((CH3)3CN)2(CH3NCH2)(N(CH3)2)* + H*", "rev-vdW-DF2": [-1.07, 0.54, 8.3, 9.1, 9.7], "r²SCAN+rVV10": [-1.29, 0.51, 8.5, 9.3, 9.8], "optB88-vdW": [-0.92, 0.7, 6.6, 7.7, 8.5], "RPBE": [-1.03, 0.88, 4.7, 6.1, 7.1], "bonds_at_the_saddle": "C–H 1.54 Å", "log10_prefactor": 13.8}, {"step": "W((CH3)3CN)2(N(CH3)2)2* → W((CH3)3CN)2(N(CH3)2)2(g)", "rev-vdW-DF2": [4.58, 4.58, -25.4, -16.9, -10.9], "r²SCAN+rVV10": [5.2, 5.2, -32.0, -22.3, -15.5], "optB88-vdW": [4.61, 4.61, -25.8, -17.2, -11.1], "RPBE": [0.61, 0.61, 13.0, 13.1, 13.1], "log10_prefactor": 23.4}], "NH3*": [{"step": "NH3* + N* → NH2* + NH*", "values": "as above"}, {"step": "N(CH3)2* + NH3* → HN(CH3)2* + NH2*", "rev-vdW-DF2": [-0.14, 0.75, 5.3, 6.4, 7.3], "r²SCAN+rVV10": [-0.14, 0.83, 4.3, 5.7, 6.6], "optB88-vdW": [-0.16, 0.72, 5.6, 6.7, 7.5], "RPBE": [-0.23, 0.7, 5.7, 6.8, 7.6], "bonds_at_the_saddle": "N–H 1.29 Å, N–H 1.31 Å", "log10_prefactor": 13.0}, {"step": "NH3* → NH2* + H*", "rev-vdW-DF2": [-0.87, 0.86, 4.8, 6.1, 7.0], "r²SCAN+rVV10": [0.85, 4.9, 6.1, 7.0], "optB88-vdW": [-0.84, 0.92, 4.1, 5.5, 6.5], "RPBE": [-0.72, 1.0, 3.3, 4.8, 5.9], "bonds_at_the_saddle": "N–H 1.33 Å", "log10_prefactor": 13.6}, {"step": "NH3* → NH3(g)", "rev-vdW-DF2": [1.21, 1.21, 3.5, 5.5, 6.9], "r²SCAN+rVV10": [1.33, 1.33, 2.2, 4.4, 6.0], "optB88-vdW": [1.2, 1.2, 3.6, 5.6, 7.0], "RPBE": [0.76, 0.76, 8.3, 9.5, 10.3], "log10_prefactor": 16.2}], "(CH3)3CN*": [{"step": "(CH3)3CN* → CH3C(CH2)(CH3)N* + H*", "values": "as above"}], "N(CH3)2*": [{"step": "N(CH3)2* → CH3NCH2* + H*", "rev-vdW-DF2": [-0.93, 0.49, 8.7, 9.4, 9.9], "r²SCAN+rVV10": [-1.16, 0.49, 8.6, 9.3, 9.8], "optB88-vdW": [-0.8, 0.57, 7.8, 8.7, 9.3], "RPBE": [-0.86, 0.54, 8.1, 8.9, 9.5], "bonds_at_the_saddle": "C–H 1.47 Å", "log10_prefactor": 13.7}, {"step": "N(CH3)2* + NH3* → HN(CH3)2* + NH2*", "values": "as above"}]}, "the_precursor_alone": {"about": "One dose and purge of the precursor on the clean face at 400 °C, in rev-vdW-DF2's simulation.", "gases_given_off_less_taken_up_per_nm2": {"H2(g)": 11, "W((CH3)3CN)2(N(CH3)2)2(g)": -0.76, "N2(g)": 0.04, "CH3C(CH2)CH3(g)": 0.0084}, "left_on_each_nm2": {"C2*": 4.5, "N*": 2.9, "C*": 0.061}, "one_of_its_routes": "W((CH3)3CN)2(N(CH3)2)2(g) → W(s) + 15 H2(g) + 6 C2* + 4 N*", "steps": [{"step": "W((CH3)3CN)2(N(CH3)2)2(g) → W((CH3)3CN)2(N(CH3)2)2*", "values": "as above"}, {"step": "W((CH3)3CN)2(N(CH3)2)2* → W((CH3)3CN)2(N(CH3)2)* + N(CH3)2*", "values": "as above"}, {"step": "W((CH3)3CN)2(N(CH3)2)* → W((CH3)3CN)2* + N(CH3)2*", "rev-vdW-DF2": [-0.44, 0.96, 2.8, 4.5, 5.7], "r²SCAN+rVV10": [-0.4, 2.3, 4.1, 5.3], "optB88-vdW": [-0.46, 1.0, 2.4, 4.1, 5.4], "RPBE": [-0.55, 1.39, -1.8, 0.7, 2.5], "bonds_at_the_saddle": "W–N 2.59 Å", "log10_prefactor": 12.9}, {"step": "W((CH3)3CN)2* → W(CH3C(CH2)(CH3)N)((CH3)3CN)* + H*", "rev-vdW-DF2": [-0.76, 0.68, 6.2, 7.1, 7.8], "r²SCAN+rVV10": [-1.08, 0.5, 8.2, 8.8, 9.2], "optB88-vdW": [-0.46, 0.98, 3.1, 4.5, 5.6], "RPBE": [0.06, 1.5, -2.4, 0.0, 1.7], "bonds_at_the_saddle": "C–H 1.41 Å", "log10_prefactor": 13.2}, {"step": "W(CH3C(CH2)(CH3)N)((CH3)3CN)* → W((CH3)3CN)* + CH3C(CH2)(CH3)N*", "rev-vdW-DF2": [-0.15, 0.86, 5.2, 6.9, 8.0], "r²SCAN+rVV10": [-0.23, 3.6, 5.5, 6.9], "optB88-vdW": [-0.17, 0.74, 6.5, 7.9, 8.9], "RPBE": [-0.37, 0.4, 10.2, 10.9, 11.5], "bonds_at_the_saddle": "W–C 3.19 Å", "log10_prefactor": 14.5}, {"step": "W((CH3)3CN)* → W(CH3C(CH2)(CH3)N)* + H*", "rev-vdW-DF2": [-0.2, 0.68, 6.5, 7.6, 8.3], "r²SCAN+rVV10": [-0.3, 0.7, 6.3, 7.4, 8.2], "optB88-vdW": [-0.15, 0.75, 5.8, 7.0, 7.8], "RPBE": [-0.17, 0.72, 6.1, 7.2, 8.0], "bonds_at_the_saddle": "C–H 1.49 Å", "log10_prefactor": 13.5}, {"step": "W(CH3C(CH2)(CH3)N)* → W* + CH3C(CH2)(CH3)N*", "rev-vdW-DF2": [-0.29, 0.15, 11.0, 11.3, 11.5], "r²SCAN+rVV10": [-0.36, 0.14, 11.1, 11.4, 11.6], "optB88-vdW": [-0.22, 0.16, 10.8, 11.1, 11.4], "RPBE": [-0.25, 0.21, 10.4, 10.8, 11.0], "bonds_at_the_saddle": "W–C 2.58 Å", "log10_prefactor": 12.6}, {"step": "CH3C(CH2)(CH3)N* → CH3C(CH3)N* + CH2*", "times": "2", "values": "as above"}, {"step": "CH3C(CH3)N* → CH3C(CH2)N* + H*", "times": "2", "values": "as above"}, {"step": "CH3C(CH2)N* → CH3C(CH)N* + H*", "times": "2", "values": "as above"}, {"step": "CH3C(CH)N* → CH3CN* + CH*", "times": "2", "values": "as above"}, {"step": "N(CH3)2* → CH3NCH2* + H*", "times": "2", "values": "as above"}, {"step": "CH3NCH2* → CH3NCH* + H*", "times": "2", "rev-vdW-DF2": [-0.7, 0.27, 11.2, 11.6, 11.9], "r²SCAN+rVV10": [-0.89, 0.28, 11.1, 11.5, 11.8], "optB88-vdW": [-0.64, 0.3, 11.0, 11.4, 11.7], "RPBE": [-0.67, 0.29, 11.0, 11.4, 11.7], "bonds_at_the_saddle": "C–H 1.63 Å", "log10_prefactor": 14.0}, {"step": "CH3NCH* → CH3N* + CH*", "times": "2", "rev-vdW-DF2": [-1.26, 0.59, 7.2, 8.2, 8.9], "r²SCAN+rVV10": [-1.36, 0.69, 6.2, 7.4, 8.2], "optB88-vdW": [-1.29, 0.53, 7.8, 8.7, 9.4], "RPBE": [-1.3, 0.57, 7.4, 8.4, 9.1], "bonds_at_the_saddle": "C–N 2.00 Å", "log10_prefactor": 13.4}, {"step": "CH3CN* → CH2CN* + H*", "times": "2", "values": "as above"}, {"step": "CH2CN* → CHCN* + H*", "times": "2", "values": "as above"}, {"step": "CHCN* → CN* + CH*", "times": "2", "values": "as above"}, {"step": "CH3N* → CH2N* + H*", "times": "2", "rev-vdW-DF2": [-0.19, 0.52, 8.1, 8.8, 9.3], "r²SCAN+rVV10": [-0.3, 0.49, 8.4, 9.1, 9.6], "optB88-vdW": [-0.13, 0.6, 7.2, 8.1, 8.7], "RPBE": [-0.11, 0.62, 7.0, 7.9, 8.6], "bonds_at_the_saddle": "C–H 1.56 Å", "log10_prefactor": 13.4}, {"step": "CH2N* → HCN* + H*", "times": "2", "rev-vdW-DF2": [-0.84, 0.38, 10.5, 10.9, 11.3], "r²SCAN+rVV10": [-1.12, 0.27, 11.6, 11.9, 12.1], "optB88-vdW": [-0.72, 0.49, 9.3, 10.0, 10.5], "RPBE": [-0.79, 0.45, 9.7, 10.3, 10.7], "bonds_at_the_saddle": "C–H 1.45 Å", "log10_prefactor": 14.3}, {"step": "HCN* → CH* + N*", "times": "2", "rev-vdW-DF2": [-0.8, 0.97, 3.3, 5.0, 6.3], "r²SCAN+rVV10": [-0.92, 1.04, 2.6, 4.5, 5.8], "optB88-vdW": [-0.84, 0.92, 3.9, 5.5, 6.7], "RPBE": [-0.83, 0.98, 3.2, 5.0, 6.2], "bonds_at_the_saddle": "C–N 2.00 Å", "log10_prefactor": 13.6}, {"step": "CN* → C* + N*", "times": "2", "rev-vdW-DF2": [-0.63, 1.5, -2.3, 0.4, 2.3], "r²SCAN+rVV10": [-0.75, 1.57, -3.1, -0.3, 1.8], "optB88-vdW": [-0.63, 1.48, -2.1, 0.6, 2.5], "RPBE": [-0.54, 1.49, -2.2, 0.5, 2.4], "bonds_at_the_saddle": "C–N 1.85 Å", "log10_prefactor": 13.6}, {"step": "CH2* → CH* + H*", "times": "2", "values": "as above"}, {"step": "CH* → C* + H*", "times": "10", "values": "as above"}, {"step": "2 C* → C2*", "times": "6", "rev-vdW-DF2": [-0.17, 1.71, -4.8, -1.7, 0.5], "r²SCAN+rVV10": [-0.07, 1.87, -6.5, -3.1, -0.7], "optB88-vdW": [-0.24, 1.65, -4.1, -1.1, 1.0], "RPBE": [-0.37, 1.5, -2.5, 0.2, 2.2], "bonds_at_the_saddle": "C–C 2.04 Å", "log10_prefactor": 13.4}, {"step": "2 H* → H2*", "times": "15", "rev-vdW-DF2": [1.03, 1.07, 2.5, 4.6, 6.0], "r²SCAN+rVV10": [1.21, 1.23, 0.6, 3.0, 4.8], "optB88-vdW": [1.0, 1.05, 2.8, 4.7, 6.1], "RPBE": [1.06, 2.7, 4.7, 6.1], "bonds_at_the_saddle": "H–H 1.05 Å", "log10_prefactor": 14.0}, {"step": "H2* → H2(g)", "times": "15", "rev-vdW-DF2": [0.43, 0.43, 10.3, 11.0, 11.5], "r²SCAN+rVV10": [0.58, 0.58, 8.8, 9.7, 10.4], "optB88-vdW": [0.37, 0.37, 11.0, 11.5, 11.9], "RPBE": [0.25, 0.25, 12.2, 12.6, 12.8], "log10_prefactor": 14.8}, {"step": "W* → W(s)", "values": "as above"}]}, "by_thermodynamics": {"about": "Each reactant's most favourable overall reaction by itself or with the film, whatever its rate, among the calculated solids and this network's gases, by rev-vdW-DF2's free energy at 300 °C.", "W((CH3)3CN)2(N(CH3)2)2": {"reaction": "19 W(s) + W((CH3)3CN)2(N(CH3)2)2(g) → 4 W2N(s) + 12 WC(s) + 15 H2(g)", "electronic energy, and free energy at 200, 300 and 400 °C with each gas at 1 bar, in eV": {"rev-vdW-DF2": [-3.32, -14.01, -15.5, -17.01], "r²SCAN+rVV10": [-1.7, -12.39, -13.88, -15.39], "optB88-vdW": [-2.78, -13.46, -14.96, -16.47], "RPBE": [2.72, -7.97, -9.46, -10.97]}, "agreement": "The functionals agree on the sign at 300 °C, where they differ by up to 6.04 eV, or 45% of its mean size."}, "NH3": {"reaction": "2 W(s) + NH3(g) → W2N(s) + 3/2 H2(g)", "electronic energy, and free energy at 200, 300 and 400 °C with each gas at 1 bar, in eV": {"rev-vdW-DF2": [0.04, -0.4, -0.43, -0.46], "r²SCAN+rVV10": [0.22, -0.22, -0.25, -0.29], "optB88-vdW": [-0.04, -0.48, -0.51, -0.54], "RPBE": [0.71, 0.27, 0.24, 0.21]}, "agreement": "The functionals disagree on the sign at 300 °C, where they differ by up to 0.75 eV, or 210% of its mean size."}}, "decomposition_in_the_gas": {"method": "Single points in Gaussian bases in our DFT code, on PBE0-D3(BJ) structures, for the single steps that a search with the learned potential OrbMol-v2 found likeliest. Saddles have transition-state theory's rates, and bonds that break without one a ceiling, from rejoining at every collision. The rates are for 10 Pa of the vapour in 100 Pa of N2, and are forward ones alone, so less is lost where the products rejoin. Surfaces, chains and routes of several steps aren't counted, and can be far faster. Against 5 measured rates of silanes' and aluminium alkyls' eliminations at high pressure, the rates were off by a mean factor of 18.1 in ωB97M-V, 19.8 in PBE0-D3(BJ) and 86.0 in r²SCAN-D4. As free-energy barriers, in ωB97M-V, 8 differences between them of over 0.2 eV (0.68 on average) were 29% off, and 100% had the right sign. So ωB97M-V missed our pass mark (tenfold, with differences under 50% off and 85% right in sign). No transition metal's rate was checked, nor the slowing at low pressure. These rates aren't in the simulation.", "W((CH3)3CN)2(N(CH3)2)2": {"fastest_at_400_°C": "W((CH3)3CN)2(N(CH3)2)2 → W((CH3)3CN)2(CH3NCH2) + HN(CH3)2", "log10 of the calculated channels' forward rate per second at 200, 300 and 400 °C": {"ωB97M-V": [-10.3, -5.3, -1.9], "PBE0-D3(BJ)": [-10.3, -5.1, -1.4], "r²SCAN-D4": [-8.5, -3.5, -0.1], "ωB97M(2)": [-10.2, -5.3, -1.8]}}, "NH3": {"fastest_at_400_°C": "NH3 → NH2 + H", "log10 of a ceiling on the calculated channels' forward rate per second at 200, 300 and 400 °C": {"ωB97M-V": [-38.2, -29.6, -23.6], "PBE0-D3(BJ)": [-36.8, -28.6, -22.7], "r²SCAN-D4": [-36.3, -28.1, -22.3], "ωB97M(2)": [-38.4, -29.8, -23.8], "CCSD(T)": [-37.9, -29.4, -23.5]}}}}, "simulated_growth": {"about": "Simulated every 25 °C. Growth is the metal's atoms a nm² in the last cycle, and counts from 0.15. It's unlimited, as in chemical vapour deposition, if it's over 30 or if a dose of the precursor by itself still deposits over a quarter as much after 200 to 1,900 s of it, on the shared steps, which lack any traps or routes that this cycle's add. That deposit may then still be changing, by tenfold or more. What one reactant deposits otherwise is named at about that share, and etching is a net loss of the metal. Such rates assume an endless supply of gas. Self-limited growth needn't be saturated, since the cycle may clear the residues that stop a reactant by itself. A window is where growth is self-limited, the metal's share of the deposit is within 9 at.% of the film's, the precursor doesn't go on depositing with its residues, and no foreign solid is named. One is named only if it's favoured at the end of every dose (in unlimited growth, of the precursor's), among the elements and the incomplete set of compounds, nearly all binary, that were calculated. The face also has to hold over one atom a nm² of each of its foreign elements, even if only in whole ligands, so a solid may be favoured within a window too. Of several, the one that gains most for each of its atoms is named, though another may be more stable. All four functionals put every checked deposition from a halide, a carbonyl or RuO4 too far uphill, by about half of its enthalpy's mean size, so a lack of growth, or etching, may be false even where they agree.", "doubt": "The precursor's carbon has no sink in the model's main runs, so any that stays shuts the face, and limits the growth by assumption. A lack of deposition by the precursor alone, or a window's upper end, is therefore no sign that it's stable. In the other limit, if its carbon can also become graphite with no barrier, which may be too easy, the precursor alone first goes on depositing at 450 °C in rev-vdW-DF2. Only bare C atoms and chains become graphite, so any other fragments can jam the face, and delay that by over 100 K. Near or below the simulated amounts of NH* and N*, DFT's layers rebuild the face or react, so their saturation is unsure, and a real face may go on reacting.", "rev-vdW-DF2": {"outcomes": {"50 °C": "no growth of W, with solid WC favoured", "75 to 225 °C": "no growth of W, with solid C favoured", "250 to 650 °C": "no growth of W, with solid WC favoured"}, "°C": [100, 150, 200, 250, 300, 350, 400], "W in a cycle": [0, 0, 0, 0, 0, 0, 0], "W from the precursor alone, with no sink for its carbon": [0, 0, 0, 0, 0, 0, 0], "W from the precursor alone, if its residues can form solids, and its carbon graphite, with no barrier": [0, 0, 0, 0, 0, 0, 0.022], "C left in broken ligands by its first dose": [12, 12, 11, 10, 10, 9.5, 9.0], "at_400_°C_where_the_cycles_give_no_growth": {"left_on_each_nm2": {"N*": 8.3, "C2*": 6.9, "C*": 0.13}, "most_limiting_step": "NH3* + N* → NH2* + NH*, in the dose and purge of NH3. Its barrier on the bare face is 0.54 eV. Made ten times faster both ways, it raises the growth a few cycles later from 0.0015 to 0.013, the most of 42 tried that pile up no residue. Over the last 20 of 200 more cycles the mean growth is 0.013 with that haste, and 0.0015 without."}}, "r²SCAN+rVV10": {"outcomes": {"50 °C": "no growth of W, with solid WC favoured", "75 to 250 °C": "no growth of W, with solid C favoured", "275 to 650 °C": "no growth of W, with solid WC favoured"}, "°C": [100, 150, 200, 250, 300, 350, 400], "W in a cycle": [0, 0, 0, 0, 0, 0, 0], "W from the precursor alone, with no sink for its carbon": [0, 0, 0, 0, 0, 0, 0], "W from the precursor alone, if its residues can form solids, and its carbon graphite, with no barrier": [0, 0, 0, 0, 0, 0, 0], "C left in broken ligands by its first dose": [11, 12, 11, 10, 10, 9.8, 9.5], "at_400_°C_where_the_cycles_give_no_growth": {"left_on_each_nm2": {"N*": 9.7, "C2*": 6.7, "CN*": 0.31}, "most_limiting_step": "The face is still slowly filling with N, of which the doses remove less than they bring."}}, "optB88-vdW": {"outcomes": {"50 °C": "no growth of W, with solid WC favoured", "75 to 225 °C": "no growth of W, with solid C favoured", "250 to 650 °C": "no growth of W, with solid WC favoured"}, "°C": [100, 150, 200, 250, 300, 350, 400], "W in a cycle": [0, 0, 0, 0, 0, 0, 0], "W from the precursor alone, with no sink for its carbon": [0, 0, 0, 0, 0, 0, 0], "W from the precursor alone, if its residues can form solids, and its carbon graphite, with no barrier": [0, 0, 0, 0, 0, 0, 0.022], "C left in broken ligands by its first dose": [9.0, 12, 11, 10, 9.8, 9.5, 8.8], "at_400_°C_where_the_cycles_give_no_growth": {"left_on_each_nm2": {"N*": 8.2, "C2*": 6.9, "C*": 0.19}, "most_limiting_step": "NH3* + N* → NH2* + NH*, in the dose and purge of NH3. Its barrier on the bare face is 0.56 eV. Made ten times faster both ways, it raises the growth a few cycles later from 0.0029 to 0.028, the most of 46 tried that pile up no residue. Over the last 20 of 200 more cycles the mean growth is 0.028 with that haste, and 0.0029 without."}}, "RPBE": {"outcomes": {"50 to 75 °C": "no growth of W", "100 to 175 °C": "no growth of W, with solid WC favoured", "200 to 650 °C": "no growth of W"}, "°C": [100, 150, 200, 250, 300, 350, 400], "W in a cycle": [0, 0, 0, 0, 0, 0, 0], "W from the precursor alone, with no sink for its carbon": [0, 0, 0, 0, 0, 0, 0], "W from the precursor alone, if its residues can form solids, and its carbon graphite, with no barrier": [0, 0, 0, 0, 0, 0, 0], "C left in broken ligands by its first dose": [1.1, 0.96, 1.1, 2.8, 2.0, 1.3, 0.81], "at_400_°C_where_the_cycles_give_no_growth": {"left_on_each_nm2": {"N*": 7.5, "C2*": 2.3, "CN*": 0.46, "C*": 0.28}, "most_limiting_step": "The face is still slowly filling with C, of which the doses remove less than they bring."}}, "rev-vdW-DF2, if every adsorbate crowds every other": {"50 to 125 °C": "no growth of W, with solid WC favoured", "150 to 300 °C": "no growth of W, with solid C favoured", "325 °C": "no growth of W, with solid W2N favoured", "350 to 475 °C": "no growth of W", "500 to 600 °C": "self-limited growth, with solid WC favoured", "625 to 650 °C": "no growth of W, with solid WC favoured"}}, "one_simulated_cycle": {"about": "Cycle 6 of rev-vdW-DF2's simulation at 400 °C, on each nm². Only the largest amounts are given.", "doses": [{"dose": "W((CH3)3CN)2(N(CH3)2)2", "gases_given_off_less_taken_up": {"N2(g)": 0.16, "H2(g)": 0.023}, "left_after_its_purge": {"N*": 8.0, "C2*": 6.9, "C*": 0.11}}, {"dose": "NH3", "gases_given_off_less_taken_up": {"H2(g)": 57, "NH3(g)": -38, "N2(g)": 19, "HCN(g)": 0.019}, "left_after_its_purge": {"N*": 8.3, "C2*": 6.9, "C*": 0.13}}]}, "simulated_window_up_to_400_°C": {"rev-vdW-DF2": "none", "r²SCAN+rVV10": "none", "optB88-vdW": "none", "RPBE": "none", "agreement": "No functional has one.", "rev-vdW-DF2, if every adsorbate crowds every other": "none"}}